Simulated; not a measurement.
{"formula": "CrMo2S4", "space_group": "C2/c", "property": "plasma frequency and Fermi velocity", "method": {"name": "r²SCAN", "program": "The DFT code and BoltzTraP2 26.3.1", "known_error": "In our tests on 28 metals, its plasma frequencies missed the measured ones by 13% in the median and were mostly too high, most of all in the magnets Fe and FeSn, at 1.7 and 2.6 times the measured."}, "notes": ["BoltzTraP2 interpolated the bands from 338 irreducible k-points. The sums over the Fermi surface are at 300 K, without spin–orbit coupling, averaged over magnetic domains. The plasma frequency is Drude's, unscreened. All electrons are taken to have one mean free path λ, which isn't calculated. Correlations that make electrons heavier are left out.", "These are the figures of the magnetic order that is given, and can change much with that order.", "The remaining notes are on the crystal's structure and ground state.", "A measured crystal that otherwise matches it is reported with a distortion to a lower symmetry, which the calculated one lacks.", "r²SCAN can give a metal moments that are too large, or that the real one lacks, and can choose the wrong order."], "caution": "Some of these results are doubtful; see the notes after them.", "values": {"plasma_frequency_eV": 0.35, "rms_fermi_velocity_1e5_m_per_s": 0.88, "resistivity_times_mean_free_path_1e-16_ohm_m2": 396, "lowest_plasma_frequency_eV": 0.33, "highest_plasma_frequency_eV": 0.38, "resistivity_times_mean_free_path_along_best_axis_1e-16_ohm_m2": 334, "resistivity_times_mean_free_path_along_worst_axis_1e-16_ohm_m2": 445}, "structure": {"cell": {"a": 11.921, "b": 6.555, "c": 13.018, "beta": 113.76}, "sites": [["Cr", "4e", 0, 0.1235, 0.25], ["Cr", "4e", 0, 0.6318, 0.25], ["Mo", "8f", 0.1532, 0.1491, 0.5064], ["Mo", "8f", 0.1604, 0.3983, 0.0077], ["S", "8f", 0.0039, 0.1302, 0.606], ["S", "8f", 0.0111, 0.3824, 0.1133], ["S", "8f", 0.2167, 0.1279, 0.3545], ["S", "8f", 0.2338, 0.3777, 0.8655]], "relaxed_in": "r²SCAN", "starting_structure": "a measured one from the Crystallography Open Database"}, "ground_state": {"method": "r²SCAN", "program": "dft", "energy_above_hull_meV_per_atom": 15, "magnetic_order": "antiferromagnetic"}, "notes_on_the_results": {"notes": ["The plasma frequency is 0.38 eV at 3° from [10−1], 0.34 along b and 0.33 at 9° from [101], with a root mean square of 0.35. On their own k-mesh, these sums have 0.10 states per eV and atom at the Fermi level.", "The resistivity times λ is 334 × 10⁻¹⁶ Ω m² at 6° from [10−1], 430 along [101] and 445 along b, with a harmonic mean of 396.", "In this method it has few carriers, whose number rests on a slight overlap of the bands, so these figures are only rough.", "The remaining notes are on the crystal's structure and ground state.", "The crystal's relaxation began in space group Cc with 28 atoms in the primitive cell, and ended within 0.03 Å of the higher symmetry of space group C2/c.", "The ground state's bands, in r²SCAN, touch or overlap only slightly, and that functional can close a real gap."]}, "run_times": {"this_property": ["r²SCAN single point with band energies, 8 runs (56 atoms, 120 k-points, spin-polarised): from 2.5 min (bands at 43 k-points) to 7.3 min (bands at 169 k-points) on 16 vCPUs (AMD EPYC), summing to 45 min.", "BoltzTraP2, band interpolation and Boltzmann transport, 3 runs (56 atoms, 20 bands): from 3 s (43 irreducible k-points) to 4 s (338 irreducible k-points) on 4 vCPUs (AMD EPYC), summing to 10 s.", "Together these used 12 vCPU-hours."]}}